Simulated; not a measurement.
{"formula": "BaNi2Al2", "space_group": "P4/nmm", "property": "optical response and colour of a metal", "method": {"name": "r²SCAN", "program": "dft", "known_error": "In our tests on 21 metals, its reflectance near 633 nm missed the measured one by 4 percentage points in the median, but by 19 to 28 in copper, TiN and AuAl₂, and in an earlier test by 38 in VN."}, "notes": ["The spectrum is that of independent particles, without local fields or spin–orbit coupling. The free electrons' damping isn't calculated, but taken as 0.1 eV. The transitions between bands are smeared by 0.1 eV, and their lifetimes, which would smooth peaks and dips, are left out.", "A reflectance is a flat surface's at normal incidence, and the colour is that of its mirror reflection in daylight. They and ε are means over polarisations. The film is free-standing and has that mean ε, and the sunlight is AM1.5G. The sphere is far smaller than the wavelength, and a value for a range is a mean over photon energy. The dip is the lowest clear local minimum from 390 to 750 nm, and its place is only rough.", "The lowest plasmon is taken as the first energy at which ε₁ rises through zero with an ε₂ under 2, or under 5 if that zero is sharp. The strongest peak of energy loss can lie far higher. Over 8 eV ε₁ often grazes zero, so the plasmon can be many eV wide, and another zero could have counted. Its energy hasn't been tested against measurement."], "caution": "The crystal's structure or ground state is in some doubt; see the notes after the results.", "values": {"unscreened_plasma_energy_of_free_electrons_eV": 4.22, "least_unscreened_plasma_energy_over_polarisations_eV": 2.59, "polarisation_of_plasmon_and_onset": "across c", "lowest_plasmon_eV": 11.44, "interband_onset_eV": null, "reflectance_percent": {"450 nm": 45, "550 nm": 56, "633 nm": 62, "650 nm": 62}, "permittivity_at_633_nm": {"ε1": -7.7, "ε2": 14}, "dip_in_reflectance": {"wavelength_nm": 420, "reflectance_percent": 42}, "interband_ε2": {"0.5 eV": 71, "0.75 eV": 42, "1 eV": 33, "1.25 eV": 22, "1.5 eV": 16, "2 eV": 13, "3 eV": 9.0, "5 eV": 4.3}, "plasmonic_quality_−ε1/ε2_at_633_nm": 0.56, "colour_CIELAB": {"L*": 80, "a*": 0, "b*": 9, "C*": 9}, "sunlight_absorbed_by_an_opaque_piece_percent": 37, "daylight_through_a_10_nm_film_percent": 35, "width_of_hyperbolic_range_eV": 0.0, "absorption_of_a_small_sphere_in_water_um2_per_um3": {"400 to 700 nm": 26, "700 to 1350 nm": 6.1}, "mean_interband_ε2_from_800_to_2500_nm": 33}, "structure": {"origin_choice": 2, "cell": {"a": 4.172, "c": 11.684}, "sites": [["Ba", "2c", 0.25, 0.25, 0.2495], ["Ni", "2a", 0.75, 0.25, 0], ["Ni", "2c", 0.25, 0.25, 0.6072], ["Al", "2b", 0.75, 0.25, 0.5], ["Al", "2c", 0.25, 0.25, 0.9086]], "relaxed_in": "r²SCAN", "starting_structure": "a guess, made by putting other elements into a known structure and scaling its cell"}, "ground_state": {"method": "r²SCAN", "program": "dft", "energy_above_hull_meV_per_atom": 305, "magnetic_order": "none"}, "notes_on_the_results": {"notes": ["The free electrons' plasma energy is 4.22 eV (4.8 across c and 2.6 along c). The plasmon is given for light polarised across c, where the crystal conducts best. With the transitions between bands, the lowest plasmon lies at 11.44 eV, where that polarisation's ε₁ rises through zero and ε₂, with the free electrons' part, is 0.79.", "Up to 8 eV, the mean ε₂ of the transitions between bands has a local peak of 10 at 3.2 eV. For light polarised across c, the ε₂ of the transitions between bands is already over 1 at 0.3 eV, the lowest energy that is looked at, so no onset is given. A clear window, in which it stays under 1 just above the plasmon, is looked for only where the plasmon lies under 5 eV.", "Between 0.5 and 5 eV, a small sphere of it in water absorbs with its most prominent peak at 2.72 eV, where its cross-section for each volume is 38 μm² per μm³ and ε is −1.3 + 6.2i for the polarisation that absorbs most. By 5 eV that cross-section has risen further, to 79. The sphere's plasmon needs ε₁ near −3.5 and a small ε₂.", "From 4.64 eV to 5.60 eV, ε₁ is negative for one polarisation and positive for another, and that is the widest of several such stretches. But to count as hyperbolic it has to be larger in size than ε₂ in both, and no such range is 0.05 eV wide. Within that stretch it comes nearest at 5.18 eV, where ε is −0.87 + 4.2i across c and 1.0 + 5.0i along c.", "The remaining notes are on the crystal's structure and ground state.", "The crystal's relaxation moved far from the starting structure."]}, "run_times": {"this_property": ["r²SCAN single point with independent-particle optics (10 atoms, 288 k-points, 145 bands, k·p interpolation between the k-points): 1.9 min on 4 vCPUs (AMD EPYC)."]}}